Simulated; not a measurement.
{"formula": "Pb2VO2(SeO3)2Cl", "space_group": "P2_1", "property": "the gap in a hybrid whose exact exchange follows the crystal's screening at every distance", "method": {"name": "a range-separated dielectric-dependent hybrid, starting from the crystal as relaxed in r²SCAN", "program": "dft", "run_in": "DD-RSH-CAM with spin–orbit coupling", "in_general": "DD-RSH-CAM (Chen et al., 2018, Phys. Rev. Materials 2, 073803) has full exact exchange at short range, and at long range a share 1/ε∞, by r²SCAN. Elements beyond Ni bring spin–orbit coupling, except beside some lanthanides. Zero-point motion is omitted. On 37 semiconductors without O or Cu, at measured cells, its mean error was 0.16 eV, and plain HSE06's 0.22. Many oxides' gaps are 0.5 to 1 eV too wide. The DFT code gives the permittivity, the screening and the levels. Our own scripts fit the range, and find the band edges, taking levels between the k-mesh's points from a like hybrid of shorter range.", "caveats": ["Where a band edge is made of d levels whose shell isn't full, DD-RSH-CAM's gap can be far too wide: by 1 to 3 eV in the monoxides from MnO to NiO (Liu et al., 2020, J. Phys.: Condens. Matter 32, 015502). In our tests it is 0.7 eV too wide in TiO₂, whose shell is empty, and in LiCoO₂, whose cobalt has no moment, it is 6.5 eV where HSE06 gives 4.2."]}, "notes": ["The DFT code calculated the crystal as relaxed in r²SCAN, with no atom moved, and made its orbitals self-consistent in the dielectric-dependent hybrid DD-RSH-CAM. Here its share of exact exchange falls from 100% at short range to 21.8% at long range, and the rest is PBE's. The share is half way down when two electrons are 0.37 Å apart.", "Where a band edge is made of d levels whose shell isn't full, DD-RSH-CAM's gap can be far too wide: by 1 to 3 eV in the monoxides from MnO to NiO (Liu et al., 2020, J. Phys.: Condens. Matter 32, 015502). In our tests it is 0.7 eV too wide in TiO₂, whose shell is empty, and in LiCoO₂, whose cobalt has no moment, it is 6.5 eV where HSE06 gives 4.2."], "values": {"band_gap_by_DD-RSH-CAM_in_eV": 3.5, "excess_of_the_least_direct_gap_over_the_band_gap_by_DD-RSH-CAM_in_eV": 0.21, "electronic_permittivity_by_r²SCAN": 4.59, "inverse_range_of_the_screening_in_Å⁻¹": 1.3}, "structure": {"cell": {"a": 8.404, "b": 5.297, "c": 10.774, "beta": 112.11}, "sites": [["Pb", "2a", 0.1771, 0, 0.1862], ["Pb", "2a", 0.2982, 0.4585, 0.5028], ["V", "2a", 0.3517, 0.4724, 0.94], ["Se", "2a", 0.1265, 0.963, 0.8052], ["Se", "2a", 0.4897, 0.4534, 0.2737], ["Cl", "2a", 0.1212, 0.9408, 0.4424], ["O", "2a", 0.0864, 0.4136, 0.2555], ["O", "2a", 0.1352, 0.2333, 0.8939], ["O", "2a", 0.1843, 0.7366, 0.934], ["O", "2a", 0.3268, 0.3848, 0.127], ["O", "2a", 0.3341, 0.5108, 0.7862], ["O", "2a", 0.4188, 0.709, 0.334], ["O", "2a", 0.4409, 0.2278, 0.3698], ["O", "2a", 0.4734, 0.1547, 0.969]], "relaxed_in": "r²SCAN", "starting_structure": "a measured one from the Crystallography Open Database"}, "notes_on_the_results": {"notes": ["The share at long range is the inverse of the electronic permittivity, which by perturbation theory in r²SCAN is 4.59, the mean of the principal values 4.07, 4.67 and 5.03.", "The inverse range, μ = 1.30 Å⁻¹, is fitted to the screening, as calculated at 1842 wavevectors in the random-phase approximation on r²SCAN's bands.", "Band gap in DD-RSH-CAM, with spin–orbit coupling: 3.50 eV, indirect, from the zone-boundary point k = (0, 0.5, 0.5) to Γ. The least direct gap is 3.71 eV, at the zone-boundary point k = (0, 0, 0.5). Without the coupling the band gap is 3.51 eV. The change that the coupling makes was found on a coarser k-mesh. Here k is in the reciprocal axes of the conventional cell."]}, "run_times": {"this_calculation": ["r²SCAN DFPT permittivity and Born charges with their ground state (28 atoms, 36 k-points, further k-points of its own for the field's response): 44 s on 16 vCPUs (AMD EPYC).", "RPA@r²SCAN dielectric matrix at one q-point with its ground state (28 atoms, 2 k-points, 1,854 empty bands, 150 eV screening cutoff): 50 s on 16 vCPUs (AMD EPYC).", "DD-RSH-CAM single point, 2 runs (28 atoms): 4.5 min (12 k-points) and 15 min (30 k-points) on 16 vCPUs.", "DD-RSH-CAM's screened stand-in single point with band energies, 2 runs (28 atoms, bands at 7 k-points): 8.4 min (12 k-points) and 10 min (30 k-points) on 16 vCPUs (AMD EPYC).", "r²SCAN+SOC single point with band energies (28 atoms, 12 k-points, with a search for the band edges over many further k-points): 29 s on 16 vCPUs (AMD EPYC).", "DD-RSH-CAM+SOC single point (28 atoms, 12 k-points): 13 min on 32 vCPUs (Intel Xeon).", "DD-RSH-CAM's screened stand-in+SOC single point with band energies (28 atoms, 12 k-points, bands at 3 k-points): 14 min on 32 vCPUs (AMD EPYC).", "Together these used 25 vCPU-hours."]}}